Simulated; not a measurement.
{"formula": "Mg2Ni3Si5", "space_group": "Cmc2_1", "property": "electric field gradients and quadrupole couplings", "method": {"name": "r²SCAN", "program": "our DFT code", "known_error": "In our tests on 74 crystals, 83 quadrupole couplings of various elements lay typically 10% from the measured ones, and within 25% four times in five, though small ones can be far off."}, "notes": ["The gradients are for atoms at rest. Vzz is the tensor's principal value of largest size. A coupling is the size of eQVzz/h, for the isotope's tabulated quadrupole moment Q (Stone, IAEA, INDC(NDS)-0833, 2021). A site's number counts its element's sites in the structure's order."], "caution": "Some of these results are doubtful; see the notes after them.", "structure": {"cell": {"a": 3.775, "b": 22.313, "c": 6.402}, "sites": [["Mg", "4a", 0, 0.024, 0], ["Mg", "4a", 0, 0.3255, 0.0528], ["Ni", "4a", 0, 0.111, 0.7544], ["Ni", "4a", 0, 0.274, 0.5664], ["Ni", "4a", 0, 0.4478, 0.7822], ["Si", "4a", 0, 0.0985, 0.3908], ["Si", "4a", 0, 0.2071, 0.863], ["Si", "4a", 0, 0.2107, 0.2684], ["Si", "4a", 0, 0.3802, 0.487], ["Si", "4a", 0, 0.4484, 0.1586]], "relaxed_in": "r²SCAN", "starting_structure": "a calculated one from the Alexandria database"}, "values": {"sites": {"Mg1": {"Vzz_1e21_V_per_m2": -0.34, "asymmetry": 0.63, "Vzz_axis": "towards a neighbouring Ni", "isotope": "25Mg", "quadrupole_coupling_size_MHz": 1.62, "highest_NQR_line_MHz": 0.455}, "Mg2": {"Vzz_1e21_V_per_m2": 1.26, "asymmetry": 0.41, "Vzz_axis": "at 75° to its shortest bond (to Ni)", "isotope": "25Mg", "quadrupole_coupling_size_MHz": 6.08, "highest_NQR_line_MHz": 1.77}, "Ni1": {"Vzz_1e21_V_per_m2": 0.68, "asymmetry": 0.33, "isotope": "61Ni", "quadrupole_coupling_size_MHz": 2.65, "highest_NQR_line_MHz": 1.35}, "Ni2": {"Vzz_1e21_V_per_m2": -1.03, "asymmetry": 0.6, "isotope": "61Ni", "quadrupole_coupling_size_MHz": 4.04, "highest_NQR_line_MHz": 2.14}, "Ni3": {"Vzz_1e21_V_per_m2": -1.22, "asymmetry": 0.11, "isotope": "61Ni", "quadrupole_coupling_size_MHz": 4.77, "highest_NQR_line_MHz": 2.39}, "Si1": {"Vzz_1e21_V_per_m2": 3.91, "asymmetry": 0.39}, "Si2": {"Vzz_1e21_V_per_m2": -1.97, "asymmetry": 0.77}, "Si3": {"Vzz_1e21_V_per_m2": 2.18, "asymmetry": 0.32}, "Si4": {"Vzz_1e21_V_per_m2": 1.67, "asymmetry": 0.31}, "Si5": {"Vzz_1e21_V_per_m2": 1.2, "asymmetry": 0.42}}}, "ground_state": {"method": "r²SCAN", "program": "our DFT code", "energy_above_hull_meV_per_atom": 85, "magnetic_order": "none"}, "notes_on_the_results": {"notes": ["The gradient at Ni1, Ni2 and Ni3 is less sure than the known error says. In our repeats of gradients over 0.3 × 10²¹ V/m² that passed our other checks, our DFT code's and VASP's sizes differed by over a quarter at 17 of 48 sites of Ni and 12 of 44 of Ir, against 4% of all others.", "At Ni1, Ni2, Ni3, Si1, Si2, Si3, Si4 and Si5, a coarser mesh of k-points may change the gradient by up to a quarter, or by 0.04 × 10²¹ V/m² where it is small."]}, "run_times": {"this_property": ["Our DFT code, r²SCAN single point with electric field gradients, 2 runs (20 atoms): 32 s (360 k-points) and 69 s (800 k-points) on 16 vCPUs (Intel Xeon)."]}}